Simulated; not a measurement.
{"formula": "Mg4Cu2Ga3", "space_group": "C2/m", "property": "plasma frequency and Fermi velocity", "method": {"name": "r²SCAN", "program": "The DFT code and BoltzTraP2 26.3.1", "known_error": "In our tests on 28 metals, its plasma frequencies missed the measured ones by 13% in the median and were mostly too high, most of all in the magnets Fe and FeSn, at 1.7 and 2.6 times the measured."}, "notes": ["BoltzTraP2 interpolated the bands from 2731 irreducible k-points. The sums over the Fermi surface are at 300 K, without spin–orbit coupling. The plasma frequency is Drude's, unscreened. All electrons are taken to have one mean free path λ, which isn't calculated. Correlations that make electrons heavier are left out."], "structure": {"cell": {"a": 13.715, "b": 4.193, "c": 5.46, "beta": 93.8}, "sites": [["Mg", "4i", 0.2197, 0, 0.1829], ["Mg", "4i", 0.41, 0, 0.6292], ["Cu", "4i", 0.4138, 0, 0.1195], ["Ga", "2a", 0, 0, 0], ["Ga", "4i", 0.1456, 0, 0.6784]], "relaxed_in": "r²SCAN", "starting_structure": "a calculated one from the Alexandria database"}, "values": {"plasma_frequency_eV": 5.74, "rms_fermi_velocity_1e5_m_per_s": 8.72, "resistivity_times_mean_free_path_1e-16_ohm_m2": 13.9, "lowest_plasma_frequency_eV": 5.03, "highest_plasma_frequency_eV": 6.43, "resistivity_times_mean_free_path_along_best_axis_1e-16_ohm_m2": 11.7, "resistivity_times_mean_free_path_along_worst_axis_1e-16_ohm_m2": 17.5}, "ground_state": {"method": "r²SCAN", "program": "dft", "energy_above_hull_meV_per_atom": 78, "magnetic_order": "none"}, "notes_on_the_results": {"notes": ["The plasma frequency is 6.43 eV along b, 5.68 at 16° from the normal to the ab plane and 5.03 at 16° from a, with a root mean square of 5.74. On their own k-mesh, these sums have 0.29 states per eV and atom at the Fermi level.", "The resistivity times λ is 11.7 × 10⁻¹⁶ Ω m² along b, 13.7 at 22° from the normal to the ab plane and 17.5 along [10−1], with a harmonic mean of 13.9."]}, "run_times": {"this_property": ["r²SCAN single point with band energies, 8 runs (9 atoms, 288 k-points): from 10 s (bands at 137 k-points) to 28 s (bands at 946 k-points) on 16 vCPUs (AMD EPYC), summing to 2.4 min.", "BoltzTraP2, band interpolation and Boltzmann transport, 4 runs (9 atoms, 5 bands): from 11 s (137 irreducible k-points) to 44 s (2,731 irreducible k-points) on 4 vCPUs (AMD EPYC), summing to 81 s.", "Together these used 43 vCPU-minutes."]}}